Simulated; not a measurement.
{"formula": "BaLaCoO4", "space_group": "Cm", "property": "electric field gradients and quadrupole couplings", "method": {"name": "r²SCAN+U (U = 2.3 eV on Co)", "program": "dft", "known_error": "In our tests on 74 crystals, none a known magnet or with a U, 83 quadrupole couplings lay typically 10% from the measured ones, but small ones can be far off, and in four salts with nearly degenerate d orbitals Fe's Mössbauer splittings were mostly 1.6 to 3 times too large."}, "notes": ["The gradients are for atoms at rest. Vzz is the tensor's principal value of largest size. A coupling is the size of eQVzz/h, for the isotope's tabulated quadrupole moment Q (Stone, IAEA, INDC(NDS)-0833, 2021). A site's number counts its element's sites in the structure's order.", "The gradients are those of the magnetic state, whose order, uneven filling of the orbitals or slight distortion can give a site a gradient or an asymmetry that the structure's symmetry forbids. Where it makes a site's atoms differ, the largest is given. An NQR line leaves out the hyperfine field of that order, which would split it.", "The remaining notes are on the crystal's structure and ground state.", "r²SCAN+U can choose the wrong magnetic order, or give one to a crystal that really has none.", "With a U, an order of the d orbitals can distort a crystal far more than it really does."], "caution": "Some of these results are doubtful; see the notes after them.", "values": {"sites": {"Ba": {"Vzz_1e21_V_per_m2": -1.37, "asymmetry": 0.62, "isotope": "137Ba", "quadrupole_coupling_size_MHz": 7.81, "highest_NQR_line_MHz": 4.15}, "La": {"Vzz_1e21_V_per_m2": -10.6, "asymmetry": 0.09, "isotope": "139La", "quadrupole_coupling_size_MHz": 52.7, "highest_NQR_line_MHz": 11.3}, "Co": {"Vzz_1e21_V_per_m2": 11.0, "asymmetry": 0.4, "Vzz_axis": "at 51° to its shortest bond (to O)", "isotope": "59Co", "quadrupole_coupling_size_MHz": 111, "highest_NQR_line_MHz": 23.5}, "O1": {"Vzz_1e21_V_per_m2": 5.38, "asymmetry": 0.08, "isotope": "17O", "quadrupole_coupling_size_MHz": 3.33, "highest_NQR_line_MHz": 0.998}, "O2": {"Vzz_1e21_V_per_m2": 5.15, "asymmetry": 0.08, "isotope": "17O", "quadrupole_coupling_size_MHz": 3.19, "highest_NQR_line_MHz": 0.955}, "O3": {"Vzz_1e21_V_per_m2": 10.4, "asymmetry": 0.2, "isotope": "17O", "quadrupole_coupling_size_MHz": 6.47, "highest_NQR_line_MHz": 1.92}}}, "structure": {"cell": {"a": 5.547, "b": 5.532, "c": 6.973, "beta": 113.15}, "sites": [["Ba", "2a", 0, 0, 0], ["La", "2a", 0.2861, 0, 0.5625], ["Co", "2a", 0.6467, 0, 0.2872], ["O", "2a", 0.4727, 0, 0.9388], ["O", "2a", 0.7985, 0, 0.601], ["O", "4b", 0.4059, 0.2498, 0.3081]], "relaxed_in": "r²SCAN+U (U = 2.3 eV on Co)", "starting_structure": "a calculated one from the Alexandria database"}, "ground_state": {"method": "r²SCAN+U", "program": "dft", "energy_above_hull_meV_per_atom": 54, "magnetic_order": "ferromagnetic", "kind_of_order_is_decided_in_this_method": false}, "notes_on_the_results": {"notes": ["By Löwdin's projections, Co's d orbitals hold 7.15 electrons, and dxy + dx²−y² − (dxz + dyz)/2 − dz² is +0.40, with z along the axis of Vzz. These counts move charge from anions to cations, so they compare only between sites with like neighbours, and to about 0.03 electron. A positive imbalance makes Vzz more positive, but uneven p orbitals, which aren't counted, often outweigh it.", "At Ba, La, O1, O2 and O3, a coarser mesh of k-points may change the gradient by up to a quarter, or by 0.04 × 10²¹ V/m² where it is small.", "The remaining notes are on the crystal's structure and ground state.", "The crystal's structure is within 0.1 Å of space group I4mm.", "The crystal's relaxation began in space group I4mm with 7 atoms in the primitive cell, and didn't keep that symmetry.", "The crystal lies 54 meV per atom above another structure of this formula, one built by analogy with a form of BaLaGaO₄, in space group P2_12_12_1.", "The magnetic order is undecided, since the lowest states are too close to rank with confidence.", "The electrons with a U may settle in several states, and this is the lowest that a search found in this cell.", "The crystal comes out as a metal with its U, which suits insulators: a U favours moments, and an order of charges or orbitals that would open a gap can be missed."]}, "run_times": {"this_property": ["r²SCAN+U single point with electric field gradients, 2 runs (7 atoms, spin-polarised): 97 s (1,944 k-points) and 3.9 min (4,608 k-points) on 16 vCPUs (AMD EPYC).", "r²SCAN+U single point (7 atoms, 945 k-points, spin-polarised): 69 s on 16 vCPUs (AMD EPYC).", "Together these used 1.8 vCPU-hours."]}}